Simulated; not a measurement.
{"step": "CH2NH2* → CH2* + NH2*", "face": "tetragonal WSi₂(112)", "about": "Part of a network of reactions for the thermal atomic layer deposition of WSi2 on itself. The slab was cut from the crystal at rev-vdW-DF2's lattice (a = 3.226, c = 7.858 Å), and is 8.4 Å thick, with its lowest 57% of atoms held and Si outermost. In rev-vdW-DF2 it had the lowest surface energy of 19 endings of 9 low-index faces that aren't polar, each in its smallest cell, at chemical potentials midway between those of the film's equilibria with its two neighbouring solids. In rev-vdW-DF2's tests of this slab with Cl, CO and an adatom, a finer k-mesh than the energies' moved an energy of adsorption by up to 0.005 eV (0.3%), a wider cell (where the site was the same) by 0.04 eV (2.4%), and more held layers by 0.09 eV (5.5%), where the percentages are of those energies' mean size. Its outer atoms shift off their symmetric places, in patterns that lie within 0.02 eV a cell of one another. The film is taken to be this form of the crystal, though it may grow in another, or be amorphous.", "method": "Plane-wave PAW DFT in our DFT code. rev-vdW-DF2 made the structures and vibrations, from starts that learned potentials proposed, and r²SCAN+rVV10, optB88-vdW and RPBE are single points on those structures. optB88-vdW is close kin to rev-vdW-DF2, so their agreement shows little, and RPBE has no dispersion, so it binds large fragments too weakly. A star marks what is adsorbed. Each fragment is alone in its cell on a clean face, where a film that grows is crowded and rough. Energies are electronic, with no zero-point energy unless they say so. The slab is W24Si60, with its lowest 48 atoms held, in a cell of 1.24 nm² by 25 Å, with a dipole correction. Its k-mesh is 2×2 shifted for structures and 3×3 for energies, which are extrapolated from a Gaussian smearing of 0.2 eV. Each energy had a search for lower electronic states. rev-vdW-DF2's also tested for a magnet, and the other methods have spin only where it found one. Wavenumbers are with the slab held still, so by the reduced mass the stretch of a bond to one of its atoms is too low, by up to about half where that atom is much the lighter. Reactants and products are each at their lowest found, and apart, from runs that aren't among those timed here. Atoms count as bonded within 1.22 times the sum of their covalent radii plus 0.1 Å, and hollows of different stacking aren't told apart.", "search": "The learned potential PET-MAD began 18 scans and 40 guesses with the bonds half made, and refined the lowest, which it also tried at 24 other places. Another learned potential climbed from 32 copies of the lowest tops. DFT tried 4 of the lowest paths, and a lower one may exist. Moves between sites and conformers are taken to be faster than the step. One calculator jumped between all these structures, which is the likely cause of any warning on its trajectory's energy.", "known_errors": ["Against 15 barriers of small molecules on Ru, Rh, Ir and NiAl, derived from measurements (three are those of functionals that match molecular beams, one of them RPBE), the mean absolute error was 0.41 eV (46% of the mean size) in rev-vdW-DF2, 0.50 (55%) in r²SCAN+rVV10, 0.35 (39%) in optB88-vdW and 0.16 (18%) in RPBE. On average rev-vdW-DF2 put the 7 from the gas 0.56 eV (77%) too low, the 5 splittings on the surface 0.29 eV (31%) too low and the 3 recombinations 0.28 eV (22%) too high. In rev-vdW-DF2, 29 differences between them of over 0.2 eV (0.87 on average) were 58% off, and 86% had the right sign. So rev-vdW-DF2 missed our pass mark (0.2 eV and 25%, with differences under 50% off and 85% right in sign). RPBE met it. Trends between faces are barely tested. No measured case had a halogen, a precursor or a large ligand, or was on Mo or a silicide.", "A random 162 steps were searched again on PET-MAD alone, about three times as hard and from another seed. In rev-vdW-DF2 its top was over 0.1 eV lower (about 14% of a typical barrier) in 24, and that much higher in 11. Only 10 of the lower ones were converged saddles that lead to the products, and those were at most 0.5 eV lower.", "As a test of the program alone, VASP made r²SCAN+rVV10 single points on the same structures for 1099 steps of smaller fragments without spin. Its barriers differed from our DFT code's by a mean 0.004 eV (0.6% of their mean size), and by at most 0.03."], "outcome": "The top is a saddle that was converged on DFT's forces, with a negative curvature along its mode. DFT relaxations from its two sides gave the structures before and after it. Those could stop at 0.05 eV/Å, so either may be a shelf and no true minimum.", "top_above_the_reactants_eV": {"rev-vdW-DF2": 0.97, "r²SCAN+rVV10": 1.01, "optB88-vdW": 0.96, "RPBE": 1.08, "range": "0.12 eV, 12% of their mean size (0.05 eV without RPBE)"}, "reaction_energy_eV": {"rev-vdW-DF2": -0.81, "r²SCAN+rVV10": -1.0, "optB88-vdW": -0.86, "RPBE": -0.81, "range": "0.19 eV, 22% of their mean size (0.19 eV without RPBE)", "signs": "agree"}, "rates": {"about": "By transition-state theory, at kT/h over the highest in free energy of the top and the two sides, with no tunnelling, diffusion or count of equivalent paths. Where two fragments meet, a constant is per site, and is to be multiplied by both coverages. The adsorbate's atoms vibrate harmonically on a rigid slab, with imaginary modes and those under 50 cm⁻¹ raised to that, which understates the entropy of what is loosely bound.", "°C": [200, 300, 400], "forward": {"rev-vdW-DF2_zero_point_change_to_the_top_eV": -0.1, "rev-vdW-DF2_prefactor_over_the_top_at_300_°C_per_s": "5.0e+12", "log10_rate_constant_per_s": {"rev-vdW-DF2": [3.3, 5.0, 6.2], "r²SCAN+rVV10": [3.0, 4.7, 6.0], "optB88-vdW": [3.5, 5.1, 6.3], "RPBE": [2.2, 4.1, 5.4], "range": [1.3, 1.0, 0.9], "range_without_RPBE": [0.5, 0.4, 0.3]}}, "backward": {"rev-vdW-DF2_zero_point_change_to_the_top_eV": 0.02, "rev-vdW-DF2_prefactor_over_the_top_at_300_°C_per_s": "1.5e+12", "log10_rate_constant_per_s": {"rev-vdW-DF2": [-7.1, -3.7, -1.4], "r²SCAN+rVV10": [-9.4, -5.7, -3.0], "optB88-vdW": [-7.4, -4.0, -1.6], "RPBE": [-8.1, -4.6, -2.1], "range": [2.3, 2.0, 1.6], "range_without_RPBE": [2.3, 2.0, 1.6]}}}, "in_rev-vdW-DF2": {"apart": {"CH2NH2*": "C to 1 Si; N to 1 Si", "CH2*": "C to 2 Si", "NH2*": "N to 1 Si"}, "along_the_path": {"before": {"eV_against_the_top_on_the_structures_mesh": -0.75, "parting_C1–N4_Å": 1.51, "bonded": "C to 1 Si; N to 1 Si"}, "top": {"eV_against_the_top_on_the_structures_mesh": 0.0, "parting_C1–N4_Å": 2.02, "bonded": "C to 1 Si; N to 1 Si"}, "after": {"eV_against_the_top_on_the_structures_mesh": -1.74, "parting_C1–N4_Å": 3.44, "bonded": "C to 2 Si; N to 1 Si"}}, "at_the_top": {"bonds_to_the_slab_Å": {"C1–Si(s)": [1.93], "N4–Si(s)": [1.82]}, "own_bonds_Å": {"C1–H2": 1.09, "C1–H3": 1.1, "N4–H5": 1.03, "N4–H6": 1.03}, "bader_charge_e": -1.05, "bader_charges_e": {"C1": -0.65, "H2": 0.07, "H3": 0.06, "N4": -1.27, "H5": 0.38, "H6": 0.38}, "work_function_eV": {"clean": 4.63, "with_it": 3.93}, "largest_move_of_a_slab_atom_Å": 0.31, "wavenumbers_cm-1": "547i 152 205 235 488 520 604 654 770 820 857 989 1285 1488 2988 3103 3330 3440", "structure_Å": "C1 0.00 0.00 1.19; H2 0.74 0.80 1.24; H3 -0.65 -0.10 2.06; N4 1.42 -1.35 1.70; H5 2.02 -0.89 2.39; H6 0.91 -2.13 2.13; Si(s) -0.69 -0.83 -0.41; Si(s) 2.10 -1.67 0.04"}}, "doubts": ["Some of these results are doubtful; see the notes after them."], "notes_on_the_results": {"doubts": ["CH2* moves distant atoms of the slab by up to 0.41 Å, so its energy may include a change of the face itself."]}, "run_times": ["a search for a fragment's poses with the learned potential PET-MAD (90 atoms): 196 s on 16 vCPUs (Intel Xeon).", "a search for a step's saddles with the learned potential PET-MAD (90 atoms): 844 s on 16 vCPUs (AMD EPYC).", "rev-vdW-DF2 search for a saddle and its ends in our DFT code, with the learned potential PET-MAD choosing the steps, 2 runs (90 atoms): 445 to 1,567 s each on 16 vCPUs (Intel Xeon).", "rev-vdW-DF2 relaxation of a slab in our DFT code (84 atoms): 26 s on 16 vCPUs (AMD EPYC).", "rev-vdW-DF2 single point on a slab in our DFT code, with a search for lower electronic states, 3 runs (84 to 90 atoms): 16 to 191 s each on 16 vCPUs (AMD EPYC).", "r²SCAN+rVV10 single point on a slab in our DFT code, with a search for lower electronic states, 2 runs (84 to 90 atoms): 82 to 406 s each on 16 vCPUs (AMD EPYC, Intel Xeon).", "optB88-vdW single point on a slab in our DFT code, with a search for lower electronic states, 2 runs (84 to 90 atoms): 29 to 42 s each on 16 vCPUs (AMD EPYC).", "RPBE single point on a slab in our DFT code, with a search for lower electronic states, 2 runs (84 to 90 atoms): 19 to 47 s each on 16 vCPUs (AMD EPYC, Intel Xeon).", "searches for saddles and their ends with a learned potential, and not DFT (90 atoms): 18 s on one shared H100.", "rev-vdW-DF2 force constants of an adsorbate by finite differences in our DFT code (90 atoms): 2,105 s on 16 vCPUs (Intel Xeon)."]}